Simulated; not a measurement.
{"formula": "PbF2", "space_group": "Fm-3m", "property": "relaxed structure and ground state", "method": {"name": "OFR2", "program": "VASP 6.6.1", "in_general": "The crystal is relaxed with density functional theory in VASP, a plane-wave PAW code, using OFR2, a meta-GGA functional that takes the density's Laplacian in place of the orbitals' kinetic energy, with spin. DFT starts from a learned potential's guess (PET-MAD or PET-OMat) where that lies near the starting structure, and from the starting structure too where the guess goes far. A few collinear magnetic orders are tried wherever a moment survives, and the relaxation keeps the starting symmetry unless such an order lowers it. All this is at 0 K, for perfectly ordered crystals, without zero-point energy, spin–orbit coupling, a Hubbard U or long-range dispersion forces. VASP gives the energies, forces and stresses, and our own optimiser moves the atoms and the cell, with the stress corrected for the finite cutoff. In our tests 14 of 17 magnets with up to four atoms gave a result, for 4 to 38 core-hours each, and most larger ones hadn't after three hours on 16 CPUs. Its stress missed its energy's slope by enough to move the volumes of elemental H, Mn and Fe by 4 to 5%, and its forces on Zr were noisy by up to 0.08 eV/Å. Two elements that it doesn't take here converged in it to energies that seem too low by over 0.1 eV per atom, and a compound could do the same.", "caveats": ["Spin–orbit coupling, which is left out, may narrow this gap. In our tests on 186 insulators with lead, pooled over methods from PBE and r²SCAN to hybrids and G₀W₀, it took 0.3 eV off the gap in the median, and up to 1.4.", "In our tests this functional took one or more elements, which it isn't run on, to energies that seem too low by over 0.1 eV per atom. A compound could do the same."]}, "structure": {"cell": {"a": 5.887}, "sites": [["Pb", "4a", 0, 0, 0], ["F", "8c", 0.25, 0.25, 0.25]], "relaxed_in": "OFR2", "starting_structure": "a measured one from the Crystallography Open Database", "before_relaxation": {"space_group": "Fm-3m", "cell": {"a": 5.94}, "sites": [["Pb", "4a", 0, 0, 0], ["F", "8c", 0.25, 0.25, 0.25]]}}, "values": {"volume_Å3_per_atom": 17.01, "density_g_per_cm3": 7.98, "formation_energy_eV_per_atom": -2.332, "band_gap_eV": 4.44, "least_direct_gap_eV": 4.6, "magnetic_order": "none"}, "measured": ["Measured at an unlisted temperature: a = 5.940 Å (Achary and Tyagi, Powder Diffraction, 2005; COD 9014557). The relaxed volume is 2.6% smaller."], "notes_on_the_results": {"notes": ["Relaxed PbF₂: space group Fm-3m, 3 atoms in the primitive cell, 17.01 Å³ per atom, 7.98 g/cm³", "Neighbours: Pb has 8 F at 2.55 Å [PbF₈ cube]. F has 4 Pb at 2.55 Å.", "Formation energy: −2.332 eV per atom, from fcc Pb (space group Fm-3m) and F₂ molecules.", "Magnetism: no moments survive from a start with parallel spins.", "Band gap (OFR2): 4.44 eV, indirect, from W to X. The least direct gap is 4.60 eV, at X. Spin–orbit coupling, which is left out, may narrow this gap. In our tests on 186 insulators with lead, pooled over methods from PBE and r²SCAN to hybrids and G₀W₀, it took 0.3 eV off the gap in the median, and up to 1.4."]}, "run_times": {"this_calculation": ["VASP, OFR2 single point (3 atoms, 5×5×5 k-mesh, spin-polarised, light settings): 18 s on 4 vCPUs (Intel Xeon).", "The learned potential PET-OMat, finite-difference Hessian to precondition DFT's relaxation, 2 runs (3 atoms): 8 to 9 s each on 4 vCPUs (AMD EPYC).", "VASP, OFR2 relaxation, 2 runs (3 atoms): 44 s (5×5×5 k-mesh, 2 steps) and 66 s (7×7×7 k-mesh, 3 steps) on 4 vCPUs (Intel Xeon).", "VASP, OFR2 single point with band energies (3 atoms, 6×6×6 k-mesh, bands at 56 k-points): 50 s on 4 vCPUs (AMD EPYC).", "Together these used 13 vCPU-minutes."]}}